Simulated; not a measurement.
{"formula": "BaBiO2(NO3)", "space_group": "Cm", "property": "Seebeck coefficient against doping and temperature", "of": {"carriers": "holes"}, "method": {"name": "Boltzmann equation at a constant relaxation time, on HSE06's bands with spin–orbit coupling, as our own script fitted them to its levels and r²SCAN's", "program": "The DFT code and BoltzTraP2 26.3.1", "known_error": "In our only tests with gaps over 1 eV in r²SCAN, on three oxides and TiCoSb, whose gaps reach 2.2 eV, it fell short of all 14 measured coefficients, typically by a third."}, "notes": ["BoltzTraP2 interpolated the bands from 176 k-points that symmetry leaves distinct, and misses further points near the edges by about 1 meV.", "Each mass is that of one parabolic band with as many holes and the same conductivity or Seebeck coefficient.", "The values without an axis are for grains of all orientations side by side. In so low a symmetry the axes are the conductivity's principal ones, which are found anew at each doping and temperature.", "While one sign of carrier conducts, the coefficient depends on how the relaxation time changes with energy, and not on its length. The second set of values has scattering in proportion to the density of states, which in doped crystals missed measurements by more, nearly always falling short, and sometimes had the wrong sign.", "The highest power factor is sought among the dopings of 10¹⁷ to 10²¹ per cm³ that give the coefficient the carriers' own sign, and leave the Fermi level within 0.5 eV of the gap.", "Doping only moves the Fermi level in the static crystal's bands, which is crude at 10²¹ per cm³. Phonon drag and polarons are left out, and whether the crystal can be so doped or so heated isn't calculated."], "structure": {"cell": {"a": 5.741, "b": 15.434, "c": 6.007, "beta": 90.62}, "sites": [["Ba", "4b", 0, 0.1521, 0], ["Bi", "4b", -0.0065, 0.3138, 0.4985], ["N", "2a", 0.4594, 0, 0.0297], ["N", "2a", 0.9763, 0, 0.5332], ["O", "2a", 0.0717, 0, 0.7238], ["O", "2a", 0.2788, 0, 0.1454], ["O", "4b", 0.0472, 0.4293, 0.972], ["O", "4b", 0.2421, 0.2496, 0.7216], ["O", "4b", 0.2443, 0.2515, 0.2758], ["O", "4b", 0.4291, 0.4295, 0.4418]], "relaxed_in": "r²SCAN", "starting_structure": "a calculated one from the Alexandria database"}, "values": {"net_doping_per_cm3": [1e+18, 1e+19, 1e+20, 1e+21], "seebeck_coefficient_microvolt_per_K": {"300 K": [608, 411, 220, 73], "600 K": [696, 498, 302, 121], "900 K": [738, 540, 343, 151]}, "seebeck_coefficient_with_scattering_by_density_of_states_microvolt_per_K": {"300 K": [550, 353, 167, 51], "600 K": [649, 451, 258, 100], "900 K": [710, 512, 317, 145]}, "seebeck_coefficient_by_axis_microvolt_per_K": {"best conducting": {"300 K": [604, 406, 218, 92], "600 K": [728, 530, 334, 150], "900 K": [771, 573, 375, 180]}, "second": {"300 K": [630, 432, 240, 61], "600 K": [678, 480, 283, 88], "900 K": [705, 507, 308, 104]}, "third": {"300 K": [583, 385, 191, 33], "600 K": [652, 454, 257, 76], "900 K": [691, 492, 295, 103]}}, "conductivity_over_relaxation_time_1e18_per_ohm_m_s": {"300 K": [0.011, 0.11, 1.1, 9.0], "600 K": [0.0095, 0.095, 0.94, 8.4], "900 K": [0.0086, 0.085, 0.85, 7.7]}, "conductivity_over_relaxation_time_by_axis_1e18_per_ohm_m_s": {"best conducting": {"300 K": [0.013, 0.13, 1.3, 14], "600 K": [0.013, 0.13, 1.3, 14], "900 K": [0.014, 0.14, 1.4, 14]}, "second": {"300 K": [0.012, 0.12, 1.2, 9.9], "600 K": [0.01, 0.1, 1.0, 8.1], "900 K": [0.0083, 0.083, 0.81, 6.5]}, "third": {"300 K": [0.0077, 0.077, 0.72, 3.6], "600 K": [0.005, 0.05, 0.48, 3.0], "900 K": [0.0036, 0.036, 0.35, 2.5]}}, "fermi_level_below_the_valence_band_top_eV": {"300 K": [-0.12, -0.06, 0.01, 0.13], "600 K": [-0.3, -0.18, -0.05, 0.11], "900 K": [-0.49, -0.31, -0.13, 0.09]}, "conductivity_mass_in_electron_masses": {"300 K": [2.6, 2.6, 2.6, 3.1], "600 K": [3.0, 3.0, 3.0, 3.4], "900 K": [3.3, 3.3, 3.3, 3.6]}, "seebeck_mass_in_electron_masses": {"300 K": [2.4, 2.4, 2.5, 2.5], "600 K": [2.4, 2.4, 2.4, 2.3], "900 K": [2.2, 2.2, 2.2, 2.0]}, "highest_power_factor_over_relaxation_time_1e10_W_per_m_K2_s": {"300 K": 6.1, "600 K": 13, "900 K": 18}, "doping_at_that_power_factor_per_cm3": {"300 K": 3e+20, "600 K": 6e+20, "900 K": 7e+20}, "seebeck_coefficient_at_that_power_factor_microvolt_per_K": {"300 K": 138, "600 K": 164, "900 K": 176}, "gap_of_these_bands_eV": 3.36}, "ground_state": {"method": "r²SCAN", "program": "dft", "energy_above_hull_meV_per_atom": 0, "magnetic_order": "none"}, "notes_on_the_results": {"notes": ["The bands are r²SCAN's, corrected by a fit to HSE06's own levels at 39 k-points. Near the edges the fit misses a point that is left out of it by about 3 meV, on average.", "The bands have a gap of 3.36 eV, against a gap of 2.48 eV in r²SCAN with spin–orbit coupling.", "Within 0.3 eV of their top, the valence bands have maxima at the zone-boundary point k = (0, 0, 0.5) (one valley). Here k is in the reciprocal axes of the conventional cell. Valleys with a barrier of under 15 meV between them count as one.", "The remaining notes are on the crystal's structure and ground state.", "Without spin–orbit coupling, a wide gap in r²SCAN of an oxide of Bi is typically within about 10% of the measured edge of absorption."]}, "run_times": {"this_property": ["r²SCAN+SOC single point with band energies, 4 runs (16 atoms, 36 k-points): from 20 s (bands at 9 k-points) to 73 s (bands at 123 k-points) on 16 vCPUs, summing to 2.7 min.", "Gaussian-process model of a hybrid's correction to the bands, 3 runs: 1 to 2 s each on 4 vCPUs (Intel Xeon), summing to 5 s.", "HSE06+SOC single point with band energies, 2 runs (16 atoms, 20 k-points, light settings): 2.8 min (bands at 12 k-points) and 3.9 min (bands at 18 k-points) on 16 vCPUs (AMD EPYC).", "BoltzTraP2, band interpolation and Boltzmann transport (16 atoms, 14 bands, 176 irreducible k-points): 5 s on 4 vCPUs (Intel Xeon).", "BoltzTraP2, band interpolation and search for valleys (16 atoms, 14 bands, 176 irreducible k-points): 2 s on 4 vCPUs (Intel Xeon).", "Together these used 2.5 vCPU-hours."]}}